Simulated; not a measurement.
{"formula": "Ba2GaAsTe5", "space_group": "Cmc2_1", "property": "Bader charges", "method": {"name": "r²SCAN+rVV10, with Bader's analysis of the density", "program": "our DFT code", "known_error": "In our tests on over 100 crystals, our DFT code's and VASP's mean charges of an element differed by 0.01 e in the median, and by about 0.3 e at most, in perchlorates, where our DFT code's match a calculation with all the electrons."}, "notes": ["Sites are numbered by element in the order of the structure's list, and are given only where an element's atoms differ by 0.05 e or more.", "A Bader charge is not an oxidation state: in a salt it's usually smaller, and in an alloy it also counts how the atoms share the space.", "Our own script averages the atoms' charges, and gives any maximum of the density on a bond between two like atoms of a non-metal or metalloid to those atoms.", "The values leave out spin–orbit coupling.", "The remaining notes are on the crystal's structure and ground state.", "Without spin–orbit coupling, a narrow gap in r²SCAN+rVV10 of a compound of Sb, Te, Hg or Tl can be too wide as well as too narrow."], "caution": "The crystal's structure or ground state is in some doubt; see the notes after the results.", "structure": {"cell": {"a": 4.42, "b": 20.25, "c": 13.704}, "sites": [["Ba", "4a", 0, 0.1122, 0], ["Ba", "4a", 0, 0.1303, 0.3834], ["Ga", "4a", 0, 0.4325, 0.2433], ["As", "4a", 0, 0.2169, 0.6654], ["Te", "4a", 0, 0.0493, 0.6345], ["Te", "4a", 0, 0.2809, 0.0311], ["Te", "4a", 0, 0.3096, 0.3131], ["Te", "4a", 0, 0.3475, 0.6898], ["Te", "4a", 0, 0.5014, 0.4031]], "relaxed_in": "r²SCAN+rVV10", "starting_structure": "a calculated one from the Alexandria database"}, "values": {"mean_charges_e": {"Ba": 1.39, "Ga": 0.69, "As": 0.29, "Te": -0.75}, "charges_of_unlike_sites_e": {"Te1": -0.65, "Te2": -0.66, "Te3": -0.66, "Te4": -0.79, "Te5": -0.99}, "mean_basin_volumes_Å3": {"Ba": 28.1, "Ga": 18.0, "As": 21.4, "Te": 42.2}}, "ground_state": {"method": "r²SCAN+rVV10", "program": "our DFT code", "energy_above_hull_meV_per_atom": 42, "magnetic_order": "none"}, "notes_on_the_results": {"notes": ["The remaining notes are on the crystal's structure and ground state.", "The crystal lies 42 meV per atom above another structure of this formula, one built by analogy with a form of Ba₂GaAsSe₅, in space group Pnma."]}, "run_times": {"this_property": ["Our DFT code, r²SCAN+rVV10 single point with Bader charges (18 atoms, 81 k-points): 48 s on 16 vCPUs (Intel Xeon)."]}}